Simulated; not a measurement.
{"material": "amorphous SiO₂/largely crystalline HfO₂ with an oxide layer of 50% Gd and 50% Sm", "family": "dipole layers between amorphous silica and largely crystalline hafnia", "design": {"dopant": "Sm", "codopant": "Gd", "share": 50}, "added_cations_1e14_per_cm2": {"Gd": 3.63, "Sm": 3.63}, "method": "Learned potentials made this structure. NEP89 quenched the two films, and PET-MAD relaxed them, and then, with every mass set to 25 u, melted the middle of the stack at 5000 K, held it at 3200 K for 4.5 ps, cooled it to 1400 K in 9 ps and then to 100 K, and relaxed it. r²SCAN in VASP at 420 eV (PAW, Γ point, dipole correction) then relaxed it for up to 12 steps, towards 0.12 eV/Å. Atoms tagged 0 stayed where the potentials put them, and those tagged 2 moved as one body. A threshold shift is the vacuum step of a blank, which is the same stack with a layer of HfO₂, less this stack's. The learned potential is poor for open 4f shells, so it melted Y in place of Gd, and only the DFT relaxation tells the two apart. There Gd is trivalent, with its 4f electrons held in the core, so their levels are left out of the gap. The learned potential is poor for open 4f shells, so it melted Y in place of Sm, and only the DFT relaxation tells the two apart. There Sm is trivalent, with its 4f electrons held in the core, so their levels are left out of the gap. Our DFT code has no PAW file of Eu, Gd or Yb with 4f in the core, so VASP calculated these cells. The undoped ones are our DFT code's.", "check_against_measurements": "This method missed its check: for six elements, differences between mean shifts were 0.32 V off, where 0.25 was allowed and predicting no change gives 0.44. That supports a large change's direction, and not its size. The other quantities are unchecked. Measured with Gd alone, in other stacks: about −0.35 V from a cap of unknown dose, though +0.11 V without the gate's silicon overlayer (Caraveo-Frescas et al., Applied Physics Letters, 2012). No measured shift was compared for Sm.", "limits": "There is no silicon channel, gate metal or fixed charge, and the layer was put at the interface by hand. The potentials have no explicit long-range electrostatics. PET-MAD's energies favour large dipoles more than r²SCAN's do, so it probably exaggerates differences between layers. The slab's free faces can set its gap. The melt's height is fixed by an assumed volume for each oxide, which the added thickness mostly repeats.", "note": "This is one small glass. Its step scatters from glass to glass by 0.6 to 1.2 V, depending on the layer, so only the mean of many is a prediction. A state's shares are of its weight inside VASP's PAW spheres, and another division would give other shares.", "caution": "Some of these results are doubtful; see the notes after them.", "zero_of_the_shifts": "The blank only adds HfO₂ to HfO₂, which should shift nothing, yet its vacuum step lies 0.26 ± 0.05 V from that of the stack with no layer, for an unknown cause. So the zero of these shifts is unsure by about that much, and those from the blank were mostly more negative than the measured ones.", "threshold_shift_of_all_cells_V": {"mean": -0.564, "standard_error": 0.083, "cells": 127, "mean_from_the_stack_with_no_layer": -0.296}, "r2SCAN": {"vacuum_step_hafnia_less_silica_eV": 1.299, "slab_gap_eV": 2.605, "highest_filled_state_shares": {"O": 0.91, "Si": 0.0, "Hf": 0.03, "Gd": 0.04, "Sm": 0.02}, "lowest_empty_state_shares": {"O": 0.52, "Si": 0.48, "Hf": 0.0, "Gd": 0.0, "Sm": 0.0}, "threshold_shift_V": -2.907, "largest_force_left_eV_per_angstrom": 0.138, "dopants": {"Gd": {"effective_coordination_number": 5.04, "oxygen_bond_angstrom": 2.282, "share_of_its_oxygens_on_Si": 0.26, "share_of_its_oxygens_on_Hf": 0.63}, "Sm": {"effective_coordination_number": 4.98, "oxygen_bond_angstrom": 2.301, "share_of_its_oxygens_on_Si": 0.2, "share_of_its_oxygens_on_Hf": 0.65}}, "Si_O_Si_bridges": 43, "oxygens_on_one_Si": 9, "O_O_bonds": 0}, "structure_from_the_learned_potentials": {"cell_angstrom": [10.5, 10.5, 29.0], "elements": "O O O Si O Si O Si O O O Si Si O Si O Si O O Si O O O Si Si O O O Si Si O Si O Si O Si O Si O Si O O Si O Si O O O O Si O O O O O O O O O O Si O Si O Si O O O O O Si O Hf Hf O Hf O O O O O O Hf O Hf Hf O Hf O Hf O O O O O Hf Hf Hf O O Hf O Hf O O O O Hf Hf O O O Hf O O O Hf O O Hf O O O Hf O O O O O O Hf O Hf O O O Hf O O Hf O O Hf O O O O O Gd Sm Sm O O O Gd O Gd O O O Sm Sm O Gd", "tags": "11101001101000111110100100000011100101010110010010110101001111001000111022211212212212111122111211121212112121212212112221222121211121221212122111111111111111111111", "positions_angstrom": [[2.71, 5.755, 9.808], [4.062, 1.855, 11.257], [4.846, 10.498, 9.651], [3.048, 6.274, 8.345], [8.35, 7.714, 11.245], [3.704, 4.766, 5.88], [3.866, 1.414, 7.39], [3.621, 0.508, 10.595], [2.069, 7.63, 12.023], [5.513, 8.206, 5.265], [6.298, 6.1, 10.578], [8.765, 9.824, 6.198], [5.03, 0.634, 8.207], [2.208, 0.648, 5.441], [1.29, 6.526, 12.953], [6.024, 7.907, 12.495], [5.59, 7.993, 8.475], [8.753, 0.073, 11.697], [8.261, 1.672, 9.777], [8.962, 6.721, 6.389], [4.816, 2.616, 13.612], [8.94, 5.704, 7.668], [10.147, 10.12, 5.353], [2.362, 4.673, 10.976], [7.987, 1.631, 8.184], [7.657, 6.452, 5.418], [0.04, 3.918, 8.826], [5.44, 9.821, 7.315], [5.764, 9.775, 5.708], [8.961, 4.293, 8.465], [2.004, 6.136, 14.358], [8.83, 1.597, 11.299], [2.548, 0.654, 9.411], [3.611, 1.467, 5.79], [2.461, 5.691, 5.277], [6.753, 7.586, 11.126], [8.666, 0.412, 7.387], [8.232, 3.761, 13.504], [1.766, 6.825, 7.523], [1.169, 10.458, 8.965], [6.324, 6.992, 7.462], [8.114, 4.412, 9.853], [4.638, 3.109, 12.104], [6.371, 1.542, 8.257], [6.106, 6.777, 5.857], [0.615, 9.692, 12.689], [8.414, 3.063, 7.535], [5.112, 5.533, 5.454], [3.105, 9.936, 11.654], [1.471, 6.856, 5.914], [6.37, 8.473, 9.736], [0.972, 9.316, 10.116], [4.819, 0.511, 5.113], [8.049, 9.137, 14.079], [8.879, 8.308, 6.794], [5.966, 3.532, 11.225], [3.632, 4.993, 7.5], [3.628, 3.132, 5.467], [1.192, 5.253, 11.916], [10.246, 2.402, 11.19], [1.68, 9.147, 11.645], [9.657, 4.086, 14.145], [1.202, 9.896, 5.86], [1.726, 8.403, 5.38], [7.022, 4.729, 11.024], [1.096, 9.805, 7.464], [4.09, 7.516, 8.543], [7.354, 10.024, 5.381], [7.663, 4.983, 12.537], [0.302, 1.334, 8.927], [0.529, 2.711, 9.806], [10.402, 6.494, 5.647], [4.166, 9.436, 23.453], [9.423, 9.431, 23.465], [5.312, 0.683, 23.887], [3.153, 9.603, 19.77], [1.75, 4.14, 20.2], [0.386, 2.431, 22.068], [9.521, 4.193, 19.934], [5.638, 5.935, 22.068], [5.309, 4.185, 23.882], [4.512, 6.501, 18.58], [4.162, 5.932, 23.452], [8.168, 2.431, 21.882], [5.753, 0.708, 18.336], [1.504, 0.683, 22.35], [1.972, 5.806, 18.215], [0.636, 7.682, 18.489], [1.87, 9.547, 18.289], [8.43, 5.951, 19.724], [0.389, 9.432, 22.07], [8.164, 5.934, 21.881], [5.305, 7.463, 16.096], [7.043, 4.2, 20.225], [5.132, 0.963, 16.248], [1.498, 7.681, 22.346], [9.268, 8.869, 12.573], [3.172, 2.434, 19.763], [6.98, 7.764, 20.114], [2.872, 0.687, 23.826], [0.516, 0.668, 18.38], [0.066, 7.677, 23.88], [3.139, 5.783, 19.823], [5.308, 7.683, 23.884], [4.142, 4.487, 16.476], [7.008, 0.599, 20.147], [8.127, 0.683, 23.844], [6.038, 7.73, 18.017], [4.163, 2.432, 23.455], [4.346, 0.759, 19.941], [2.911, 5.929, 21.864], [7.263, 9.481, 17.915], [1.5, 4.181, 22.348], [2.917, 9.444, 21.865], [1.918, 2.369, 18.122], [5.644, 9.436, 22.073], [8.364, 2.442, 19.731], [7.158, 6.002, 18.141], [2.869, 4.184, 23.821], [9.42, 2.428, 23.465], [0.384, 5.93, 22.065], [9.54, 0.672, 19.859], [8.123, 7.683, 23.838], [6.754, 4.183, 22.364], [0.065, 4.18, 23.883], [4.285, 4.159, 19.966], [2.916, 2.43, 21.864], [7.059, 2.366, 18.199], [2.869, 7.685, 23.816], [9.866, 9.323, 18.185], [8.409, 9.41, 19.735], [9.591, 7.679, 20.021], [9.418, 5.929, 23.464], [4.735, 9.25, 18.548], [8.122, 4.182, 23.838], [8.172, 9.44, 21.882], [0.495, 4.205, 18.458], [0.07, 0.68, 23.885], [2.078, 7.686, 20.143], [6.758, 0.684, 22.368], [10.306, 7.1, 13.352], [5.643, 2.433, 22.074], [6.753, 7.684, 22.365], [9.918, 5.973, 18.184], [3.636, 4.371, 11.916], [7.35, 3.367, 14.811], [9.785, 2.49, 18.154], [1.799, 0.734, 20.217], [10.266, 6.021, 15.488], [3.464, 2.527, 16.303], [6.786, 7.318, 14.489], [0.522, 4.136, 16.442], [4.486, 2.387, 18.167], [8.465, 7.23, 15.798], [9.036, 9.5, 16.141], [8.096, 0.854, 15.739], [3.161, 6.414, 16.294], [8.085, 2.384, 12.55], [1.971, 3.264, 10.258], [0.202, 0.676, 16.379], [5.746, 4.271, 18.315], [9.501, 2.497, 15.95], [1.01, 7.535, 16.535], [6.433, 1.362, 14.574]]}, "structure_after_r2SCAN": {"cell_angstrom": [10.5, 10.5, 29.0], "elements": "O O O Si O Si O Si O O O Si Si O Si O Si O O Si O O O Si Si O O O Si Si O Si O Si O Si O Si O Si O O Si O Si O O O O Si O O O O O O O O O O Si O Si O Si O O O O O Si O Hf Hf O Hf O O O O O O Hf O Hf Hf O Hf O Hf O O O O O Hf Hf Hf O O Hf O Hf O O O O Hf Hf O O O Hf O O O Hf O O Hf O O O Hf O O O O O O Hf O Hf O O O Hf O O Hf O O Hf O O O O O Gd Sm Sm O O O Gd O Gd O O O Sm Sm O Gd", "tags": "11101001101000111110100100000011100101010110010010110101001111001000111022211212212212111122111211121212112121212212112221222121211121221212122111111111111111111111", "positions_angstrom": [[2.771, 5.741, 9.805], [4.086, 1.838, 11.236], [4.853, 10.477, 9.641], [3.048, 6.274, 8.345], [8.346, 7.663, 11.145], [3.704, 4.766, 5.88], [3.866, 1.414, 7.39], [3.635, 0.491, 10.594], [2.05, 7.61, 11.834], [5.513, 8.206, 5.265], [6.272, 6.108, 10.49], [8.765, 9.824, 6.198], [5.03, 0.634, 8.207], [2.208, 0.648, 5.441], [1.304, 6.514, 12.803], [5.968, 7.968, 12.354], [5.583, 8.0, 8.457], [8.817, 0.065, 11.605], [8.322, 1.7, 9.744], [8.962, 6.721, 6.389], [4.867, 2.542, 13.59], [8.94, 5.704, 7.668], [10.147, 10.12, 5.353], [2.411, 4.632, 10.938], [7.987, 1.631, 8.184], [7.657, 6.452, 5.418], [0.04, 3.918, 8.826], [5.44, 9.821, 7.315], [5.764, 9.775, 5.708], [8.961, 4.293, 8.465], [2.084, 6.179, 14.169], [8.92, 1.592, 11.249], [2.566, 0.628, 9.404], [3.611, 1.467, 5.79], [2.461, 5.691, 5.277], [6.746, 7.599, 11.039], [8.666, 0.412, 7.387], [8.237, 3.768, 13.44], [1.766, 6.825, 7.523], [1.173, 10.471, 8.952], [6.324, 6.992, 7.462], [8.112, 4.421, 9.842], [4.671, 3.075, 12.104], [6.371, 1.542, 8.257], [6.106, 6.777, 5.857], [0.642, 9.676, 12.711], [8.414, 3.063, 7.535], [5.112, 5.533, 5.454], [3.109, 9.936, 11.656], [1.471, 6.856, 5.914], [6.414, 8.513, 9.661], [0.932, 9.367, 10.12], [4.819, 0.511, 5.113], [8.073, 9.097, 13.864], [8.879, 8.308, 6.794], [5.954, 3.528, 11.175], [3.632, 4.993, 7.5], [3.628, 3.132, 5.467], [1.192, 5.204, 11.81], [10.376, 2.323, 11.142], [1.681, 9.158, 11.631], [9.658, 4.189, 14.018], [1.202, 9.896, 5.86], [1.726, 8.403, 5.38], [6.991, 4.744, 10.983], [1.096, 9.805, 7.464], [4.09, 7.516, 8.543], [7.354, 10.024, 5.381], [7.582, 5.006, 12.515], [0.359, 1.369, 8.819], [0.599, 2.706, 9.747], [10.402, 6.494, 5.647], [4.498, 9.492, 23.168], [9.754, 9.487, 23.18], [5.644, 0.739, 23.602], [3.474, 9.656, 19.515], [2.086, 4.21, 19.926], [0.718, 2.487, 21.783], [9.858, 4.263, 19.682], [5.97, 5.991, 21.783], [5.64, 4.242, 23.597], [4.842, 6.564, 18.363], [4.494, 5.988, 23.167], [8.5, 2.487, 21.597], [6.069, 0.72, 18.098], [1.836, 0.739, 22.065], [2.261, 5.919, 17.951], [0.928, 7.755, 18.281], [2.192, 9.578, 18.038], [8.756, 5.988, 19.463], [0.721, 9.488, 21.784], [8.496, 5.99, 21.596], [5.524, 7.496, 15.926], [7.386, 4.233, 19.934], [5.449, 0.806, 16.032], [1.83, 7.738, 22.061], [9.305, 8.824, 12.437], [3.516, 2.479, 19.483], [7.298, 7.822, 19.848], [3.204, 0.744, 23.54], [0.841, 0.717, 18.19], [0.398, 7.733, 23.595], [3.454, 5.838, 19.558], [5.64, 7.739, 23.598], [4.378, 4.551, 16.159], [7.328, 0.664, 19.885], [8.458, 0.739, 23.558], [6.367, 7.793, 17.816], [4.495, 2.488, 23.17], [4.663, 0.811, 19.678], [3.243, 5.985, 21.578], [7.589, 9.526, 17.679], [1.832, 4.237, 22.062], [3.249, 9.5, 21.58], [2.229, 2.434, 17.895], [5.976, 9.492, 21.788], [8.684, 2.495, 19.487], [7.51, 6.09, 17.876], [3.201, 4.24, 23.536], [9.752, 2.484, 23.179], [0.715, 5.986, 21.779], [9.854, 0.724, 19.651], [8.455, 7.739, 23.553], [7.086, 4.239, 22.079], [0.397, 4.236, 23.597], [4.587, 4.204, 19.638], [3.248, 2.486, 21.579], [7.463, 2.344, 17.87], [3.201, 7.741, 23.53], [10.185, 9.406, 18.006], [8.718, 9.482, 19.493], [9.907, 7.714, 19.75], [9.75, 5.985, 23.178], [5.075, 9.292, 18.349], [8.454, 4.238, 23.553], [8.504, 9.496, 21.597], [0.84, 4.237, 18.235], [0.402, 0.736, 23.6], [2.39, 7.738, 19.885], [7.09, 0.74, 22.082], [10.323, 7.094, 13.175], [5.974, 2.489, 21.789], [7.085, 7.74, 22.08], [10.233, 6.003, 17.902], [3.641, 4.32, 11.932], [7.379, 3.254, 14.7], [10.154, 2.528, 18.009], [2.13, 0.781, 19.945], [10.459, 6.028, 15.436], [3.717, 2.504, 15.933], [6.936, 7.127, 14.299], [0.855, 4.136, 16.226], [4.81, 2.373, 17.853], [8.639, 7.266, 15.63], [9.434, 9.422, 15.924], [8.431, 0.74, 15.364], [3.42, 6.486, 16.066], [8.16, 2.447, 12.41], [2.057, 3.252, 10.146], [0.526, 0.73, 16.203], [6.073, 4.308, 17.952], [9.665, 2.504, 15.821], [1.115, 7.723, 16.29], [6.668, 1.062, 14.323]]}, "notes_on_the_results": {"known_limit": "Where our DFT code holds a lanthanide's 4f shell in the core, it uses pslibrary's PAW files with an added f projector. That projector was set by agreement with VASP, so a repeat in VASP isn't wholly independent. "}, "run_times": ["melt and quench of 2 cells with the learned potential PET-MAD, 64 runs (164 atoms): 3,923 to 6,856 s each on 4 vCPUs (AMD EPYC).", "r²SCAN relaxation in VASP, 127 runs (164 atoms): 1,276 to 7,498 s each on 16 vCPUs (AMD EPYC, Intel Xeon).", "HSE06 single point in VASP, 4 runs (164 atoms): 1,474 to 2,266 s each on 16 vCPUs (AMD EPYC)."]}